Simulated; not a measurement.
{"formula": "MgSO4·H2O", "space_group": "C2/c", "property": "point defect", "of": {"defect": "Sc on Mg's site"}, "method": {"name": "r²SCAN supercell at one k-point, searched from several starting structures in PBEsol, corrected for its size, and set against HSE06's band edges", "program": "VASP 6.6.1, with our DFT code for the band edges and the permittivity, and pydefect 0.10.1 for the correction"}, "notes": ["Charges from +1 to −3 were calculated, in a supercell of 90 atoms whose images lie 10.3 Å apart. There, at one mean-value k-point, away from Γ, VASP relaxed 22 defect structures with PBEsol, and then, with r²SCAN, the best at each charge that the defect held. A relaxation stops, often at its first step in the second functional, once it is predicted to gain under 4 meV more in the first or 8 meV in the second, and that gain is counted. One that runs out of steps may have up to 50 meV left. The size correction (after Kumagai and Oba) uses a static permittivity of 4.5 to 7.8 by axis.", "Only the nearest neighbours are listed, so longer bonds may be left out.", "The remaining notes are on the crystal's structure and ground state.", "The gap in r²SCAN is typically 20 to 30% too narrow, by our tests."], "caution": "Some of these results are doubtful; see the notes after them.", "structure": {"cell": {"a": 6.783, "b": 7.775, "c": 7.507, "beta": 116.09}, "sites": [["Mg", "4c", 0.25, 0.25, 0], ["H", "8f", 0.0875, 0.0439, 0.7057], ["S", "4e", 0, 0.4113, 0.25], ["O", "4e", 0, 0.8812, 0.25], ["O", "8f", 0.0259, 0.3037, 0.1013], ["O", "8f", 0.1972, 0.477, 0.8466]], "relaxed_in": "r²SCAN", "starting_structure": "a measured one from the Crystallography Open Database"}, "values": {"stable_charges": null, "transition_levels": null, "formation_energy_with_fermi_level_at_valence_band_top_eV": null, "formation_energy_with_fermi_level_in_mid_gap_eV": null}, "ground_state": {"method": "r²SCAN", "program": "our DFT code", "energy_above_hull_meV_per_atom": 0, "magnetic_order": "none"}, "notes_on_the_results": {"notes": ["The band edges are HSE06's, by our DFT code, 7.7 eV apart. Aligned by the mean electrostatic potential, HSE06's valence-band top lies 0.86 eV below r²SCAN's, and its conduction-band bottom 0.39 eV above r²SCAN's, whose gap is 6.43 eV with the supercell's settings. Unless it is said below, a deep level stays put while those edges move, so its depth changes by that edge's shift.", "The defect's levels aren't settled, since at a charge of −3 the whole cell rearranged. Started from the same rearrangement, the perfect supercell gains nothing that matters in PBEsol, so the rearrangement is the defect's own, and reaches too far for this cell.", "The study goes on without counting those runs of the defect, so none of the numbers below is settled. As the Fermi level rises through the gap, the defect's charge goes from +1 to −1, then −3. (+1/−1) lies 4.38 eV above the valence-band top and 3.29 eV below the conduction-band bottom. It takes more than one electron at once (negative U), and there the charge 0 lies 1.15 eV higher. (−1/−3) lies 5.66 eV above the valence-band top and 2.01 eV below the conduction-band bottom. It takes more than one electron at once (negative U), and there the charge −2 lies 1.59 eV higher. A missing state could only deepen the donor level.", "At a charge of +1, it has 6 O at 2.04 to 2.22 Å, where Mg had 6 O at 2.02 to 2.15 Å. At a charge of −1, it has 6 O at 2.01 to 2.34 Å and 1 H at 2.44 Å, where Mg had 6 O at 2.02 to 2.15 Å, and lies 0.3 Å off the site, and one O atom has moved 1.3 Å off its site. At a charge of −3, it has 6 O at 2.04 to 2.25 Å and 1 H at 2.41 Å, where Mg had 6 O at 2.02 to 2.15 Å, and 2 O atoms have moved 1.1 to 1.2 Å off their sites.", "Formation energy, not settled: 1.45 eV with the Fermi level in mid-gap (−2.38 eV at the valence-band top and −5.31 eV at the conduction-band bottom), under the conditions of growth that favour the defect most, with chemical potentials, counted from the elements at 0 K, of −6.74 eV for Sc and −4.58 eV for Mg, in equilibrium with H₂ gas at 1000 K and 1 bar and solid Sc(SO₄)(OH) (structure by analogy). Where the energy is below zero, the defect would form until it had moved the Fermi level.", "At a charge of −3 at least one starting structure didn't settle, or rearranged the whole cell, and is left out. Where Sc has a partly filled d or f shell, its levels are less sure, since r²SCAN misplaces such a shell."], "on_the_method": {"known_error": "Twenty donors' levels were 0.15 eV from measured ones on average, but the seven deeper than 0.1 eV were 0.4 off and the worst 1.4; formation energies were 0.5 eV off for Schottky and Frenkel pairs, nearly all in halides, and a like calculation of neutral oxygen vacancies was 0.8 eV off."}}, "run_times": {"this_property": ["Our DFT code, r²SCAN single point (18 atoms, 63 k-points): 14 s on 4 vCPUs (Intel Xeon).", "Our DFT code, HSE06 single point (18 atoms, 30 k-points): 28 s on 16 vCPUs (Intel Xeon).", "Our DFT code, r²SCAN single point with band energies (18 atoms, 135 k-points, bands at 4 k-points): 21 s on 4 vCPUs (Intel Xeon).", "Our DFT code, r²SCAN DFPT Γ-point phonons, permittivity and Born charges with their ground state (18 atoms, 63 k-points, further k-points of its own for the field's response): 24 s on 16 vCPUs (AMD EPYC).", "pydefect, finite-size charge corrections, 25 runs: 1 to 3 s each on 4 vCPUs (AMD EPYC), summing to 59 s.", "Its runs, timed or not, include those on the perfect crystal, and any on an element, but not those behind its hull of competing phases."]}}